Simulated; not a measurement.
{"film": "amorphous In–Zn oxide (In:Zn = 1:3)", "defect": "none", "method": "Plane-wave PAW DFT in VASP 6.6.1, with the potentials In_d, Ga_d_GW, Zn, O and H, at 450 eV, in a periodic amorphous cell of about 72 metal atoms, made self-consistent at the one k-point (¼, ¼, ¼). Each run begins with a rough one in PBEsol, which in a charged cell gives a BRMIX warning, as it starts from neutral atoms. Every run is a single point at a structure that r²SCAN relaxed in our DFT code, in a cell that a learned potential had quenched. r²SCAN and LAK are meta-GGAs, and HSE06 is a screened hybrid. A shift is a core electron's binding energy, as XPS sees it, less its element's mean in the perfect cell. An initial-state shift has no hole, and is that of the depth of r²SCAN's 1s level, for the metals too. A shift with the hole comes from the cost in total energy of taking an electron from one atom's O 1s, In 3d, Ga 2p or Zn 2p shell and out of the cell, while the valence electrons relax, without spin, and the atoms and the other core electrons are held. That cost less the 1s level's depth is set against its mean over eight O, or two atoms of that metal, drawn at random from the perfect cell, and the difference is added to the initial-state shift. So a cell's drawn atoms of one element have the same mean shift in every method, and the methods' agreement on the metals is partly by construction. The crystals were relaxed in r²SCAN in VASP, and then run likewise. In, Ga and Zn count as bonded to O within 2.65, 2.35 and 2.5 Å, and to H within 2.45, 2.2 and 2.25, and H to O within 1.3.", "film's_making": "The film is modelled by 7 cubic, periodic and stoichiometric cells of 153 atoms, with no surface and no hydrogen of their own. A learned potential cooled each from a melt, at 30 K/ps from 1,900 to 700 K, at no pressure. Most compositions were cooled more slowly, but those like this one then tend to crystallise. 3 more of this film's cells were dropped for beginning to crystallise. r²SCAN relaxed the cells to zero pressure, though a cube keeps a shear stress of about 1 GPa, and aged them: it put a vacancy (neutral, and +2) or a proton at each O, or a hydride beside each metal atom, relaxed, undid that and relaxed again, and kept any form that was over 0.04 eV lower with no O–O or metal–metal bond. A wider search can still find lower ones. A sputtered or ALD film isn't made so, and its structure may differ.", "known_errors": "An initial-state shift can have the wrong sign beside a defect: in our first 450 or so defects, r²SCAN's hole added 0.4 to 1.0 eV at a hydroxyl, and took 0.3 to 1.0 eV from a metal with trapped electrons, 0.2 ± 0.1 from a hydride's metal and 0.1 ± 0.2 from an O beside a vacancy. Beside a charged defect that was alone, with no free carriers, the shifts would be roughly 0.2 eV higher for each positive charge and lower for each negative one, which can be 100% of them, and that isn't added. The few drawn atoms leave the zero of the shifts with a hole unsure by about 0.04 eV, or 8% of a shift of 0.5 eV. In five defects' cells, a cutoff of 600 eV or four k-points moved r²SCAN's shifts by at most 0.01 eV, or 2% of their mean size. Between gases, such shifts were within about 5% of those of PySCF with all electrons, though each metal had only two or three gases. No larger cell was tried, and no second code has repeated a film.", "lab_check": "Against hydroxyls' measured O 1s shifts in eight crystalline hydroxides and oxyhydroxides, r²SCAN's were 14% (0.16 eV) off on average, mostly too small, which passes our bar of 25%. LAK's and HSE06's were 12% off. In amorphous InGaZnO₄, ZnGa₂O₄ and ZnAl₂O₄, seven separations of O 1s from a metal's line, less the same in that metal's own oxide, were 92% (0.23 eV) off in r²SCAN, which misses that bar, though the sources themselves scatter by 0.1 to 0.3 eV. The shifts of metal–metal bonds in GaSe and InSe had the right sign and were 33% too small, but are too few for a test. No shift at a vacancy or a hydride was checked.", "series": "XPS shifts: perfect cells of amorphous In–Zn oxide (In:Zn = 1:3)", "cell": {"name": "cell 1", "atoms": "In18 Zn54 O81", "side_Å": 12.35, "film's_density_g/cm³": 6.03}, "atoms": [{"line": "In 3d of atom 9", "neighbours": "O at 2.10, 2.11, 2.16, 2.19 and 2.20 Å; nearest metal Zn at 2.95 Å", "initial-state_shift_in_r²SCAN_eV": 0.1, "shift_with_the_hole_eV": {"r²SCAN": 0.13, "LAK": 0.12, "HSE06": 0.14}}, {"line": "In 3d of atom 13", "neighbours": "O at 2.12, 2.16, 2.22, 2.23, 2.32 and 2.40 Å; nearest metal Zn at 3.01 Å", "initial-state_shift_in_r²SCAN_eV": 0.28, "shift_with_the_hole_eV": {"r²SCAN": 0.26, "LAK": 0.27, "HSE06": 0.24}}, {"line": "Zn 2p of atom 35", "neighbours": "O at 1.95, 1.97, 2.03 and 2.04 Å; nearest metal Zn at 2.87 Å", "initial-state_shift_in_r²SCAN_eV": 0.19, "shift_with_the_hole_eV": {"r²SCAN": 0.17, "LAK": 0.15, "HSE06": 0.18}}, {"line": "Zn 2p of atom 54", "neighbours": "O at 1.97, 2.05, 2.14, 2.17 and 2.17 Å; nearest metal Zn at 2.78 Å", "initial-state_shift_in_r²SCAN_eV": -0.16, "shift_with_the_hole_eV": {"r²SCAN": -0.13, "LAK": -0.12, "HSE06": -0.15}}, {"line": "O 1s of atom 80", "neighbours_(and_how_many_O_each_metal_has)": "Zn at 1.93 Å (4 O), Zn at 1.98 Å (4 O), Zn at 2.05 Å (5 O), In at 2.09 Å (6 O)", "initial-state_shift_in_r²SCAN_eV": -0.02, "shift_with_the_hole_eV": {"r²SCAN": 0.07, "LAK": 0.06, "HSE06": 0.07}}, {"line": "O 1s of atom 84", "neighbours_(and_how_many_O_each_metal_has)": "In at 2.16 Å (6 O), In at 2.16 Å (6 O), In at 2.18 Å (5 O), In at 2.32 Å (6 O)", "initial-state_shift_in_r²SCAN_eV": -0.15, "shift_with_the_hole_eV": {"r²SCAN": -0.23, "LAK": -0.2, "HSE06": -0.2}}, {"line": "O 1s of atom 94", "neighbours_(and_how_many_O_each_metal_has)": "Zn at 1.92 Å (4 O), In at 2.09 Å (6 O), In at 2.15 Å (5 O)", "initial-state_shift_in_r²SCAN_eV": -0.67, "shift_with_the_hole_eV": {"r²SCAN": -0.66, "LAK": -0.66, "HSE06": -0.66}}, {"line": "O 1s of atom 101", "neighbours_(and_how_many_O_each_metal_has)": "Zn at 1.98 Å (4 O), Zn at 2.00 Å (4 O), Zn at 2.06 Å (4 O), Zn at 2.09 Å (4 O)", "initial-state_shift_in_r²SCAN_eV": 0.02, "shift_with_the_hole_eV": {"r²SCAN": -0.08, "LAK": -0.1, "HSE06": -0.09}}, {"line": "O 1s of atom 113", "neighbours_(and_how_many_O_each_metal_has)": "Zn at 1.97 Å (4 O), Zn at 2.00 Å (4 O), Zn at 2.02 Å (5 O), In at 2.11 Å (6 O)", "initial-state_shift_in_r²SCAN_eV": 0.02, "shift_with_the_hole_eV": {"r²SCAN": 0.07, "LAK": 0.07, "HSE06": 0.06}}, {"line": "O 1s of atom 138", "neighbours_(and_how_many_O_each_metal_has)": "Zn at 1.97 Å (4 O), Zn at 1.99 Å (4 O), Zn at 1.99 Å (4 O), In at 2.16 Å (5 O)", "initial-state_shift_in_r²SCAN_eV": 0.48, "shift_with_the_hole_eV": {"r²SCAN": 0.48, "LAK": 0.5, "HSE06": 0.5}}, {"line": "O 1s of atom 141", "neighbours_(and_how_many_O_each_metal_has)": "Zn at 1.97 Å (5 O), Zn at 1.98 Å (4 O), Zn at 2.02 Å (5 O), In at 2.21 Å (6 O)", "initial-state_shift_in_r²SCAN_eV": -0.36, "shift_with_the_hole_eV": {"r²SCAN": -0.32, "LAK": -0.32, "HSE06": -0.34}}, {"line": "O 1s of atom 142", "neighbours_(and_how_many_O_each_metal_has)": "Zn at 1.91 Å (4 O), Zn at 2.06 Å (5 O), Zn at 2.08 Å (4 O), In at 2.15 Å (5 O)", "initial-state_shift_in_r²SCAN_eV": -0.28, "shift_with_the_hole_eV": {"r²SCAN": -0.29, "LAK": -0.3, "HSE06": -0.3}}], "initial-state_shifts_of_all_its_atoms_in_r²SCAN_eV": {"In": {"atoms": 18, "standard_deviation": 0.24, "least": -0.58, "most": 0.31, "mean_by_neighbours,_where_three_or_more_have_them": {"the 8 with 5 O": 0.09, "the 9 with 6 O": -0.11}}, "Zn": {"atoms": 54, "standard_deviation": 0.27, "least": -0.49, "most": 0.56, "mean_by_neighbours,_where_three_or_more_have_them": {"the 48 with 4 O": 0.01, "the 5 with 5 O": -0.24}}, "O": {"atoms": 81, "standard_deviation": 0.26, "least": -0.76, "most": 0.66, "mean_by_neighbours,_where_three_or_more_have_them": {"the 19 with In2Zn2": 0.09, "the 5 with In3Zn": -0.08, "the 32 with InZn3": 0.03, "the 3 with Zn3": -0.49, "the 16 with Zn4": 0.04}}}, "mean_binding_energy_of_O_1s_less_a_metal_line's,_less_the_same_in_its_crystalline_oxide_eV": {"In 3d, against In₂O₃": {"r²SCAN": 0.01, "LAK": -0.04, "HSE06": -0.04}, "Zn 2p, against ZnO": {"r²SCAN": -0.57, "LAK": -0.6, "HSE06": -0.55}}, "mean_seconds_for_one_hole_on_16_vCPUs,_with_the_last_two_starting_from_r²SCAN's_orbitals": {"the start in PBEsol": 179, "r²SCAN": 288, "LAK": 475, "HSE06": 2038}, "run_times": ["r²SCAN ground state, with core levels and field gradients, in VASP (153 atoms): 464 s on 16 vCPUs (AMD EPYC).", "single points with a core hole in r²SCAN, then LAK, then HSE06, in VASP, 12 runs (153 atoms): 1,847 to 3,851 s each on 16 vCPUs (AMD EPYC, Intel Xeon).", "LAK ground state, with core levels and field gradients, in VASP (153 atoms): 387 s on 16 vCPUs (Intel Xeon).", "HSE06 ground state, with core levels and field gradients, in VASP (153 atoms): 2,797 s on 16 vCPUs (AMD EPYC)."]}